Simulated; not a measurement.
{"formula": "Bi3O2F5", "space_group": "Pnma", "property": "infrared spectrum", "method": {"name": "r²SCAN, from the harmonic vibrations at Γ and the Born charges", "program": "dft", "known_error": "In our tests of r²SCAN on 200 measured infrared and Raman lines of 41 crystals, half of the frequencies were within 1.6% and nine in ten within 7%, soft ones worst, but no intensity was compared with a measurement."}, "notes": ["By symmetry, the optical modes are 16Ag + 14B1g + 16B2g + 14B3g, seen in Raman spectra alone; 15B1u + 13B2u + 15B3u, seen in infrared spectra alone; and 14Au, seen in neither.", "Only a few kinds of bond are examined in naming a mode's motion, so it may also stretch others.", "The lines are at their harmonic, transverse frequencies, and a negative one is imaginary. Stability away from Γ wasn't calculated. Intensities are areas, averaged over directions and for a mole of the formula as it's written. A relative one has the largest as 100, and is null where symmetry forbids the line. Brackets give the direction of the field that is absorbed. Only the main shares of the kinetic energy are given.", "The values leave out spin–orbit coupling.", "The remaining notes are on the crystal's structure and ground state.", "With spin–orbit coupling a gap in r²SCAN is usually too narrow, so it needn't be nearer the real one than the gap without."], "caution": "Some of these results are doubtful; see the notes after them.", "structure": {"cell": {"a": 5.547, "b": 17.622, "c": 6.014}, "sites": [["Bi", "4c", 0.2422, 0.25, 0.0405], ["Bi", "8d", 0.1965, 0.5989, 0.964], ["O", "8d", 0.0171, 0.1706, 0.2641], ["F", "4c", 0.323, 0.25, 0.5875], ["F", "8d", 0.0752, 0.02, 0.2132], ["F", "8d", 0.1566, 0.1268, 0.8487]], "relaxed_in": "r²SCAN", "starting_structure": "a calculated one from the Materials Project"}, "values": {"infrared_active_lines": 43, "strongest_line_cm-1": null, "as_calculated_for_the_unstable_structure": {"strongest_line_cm-1": 164, "its_intensity_km_per_mol": 1042, "total_intensity_km_per_mol": 5658, "highest_polar_longitudinal_frequency_cm-1": 541, "lines": [{"frequency_cm-1": -58, "symmetry": "Au", "relative_intensity": null, "raman_active": false, "kinetic_energy": "Bi 66%, F 33%", "motion": "stretches Bi–F"}, {"frequency_cm-1": -53, "symmetry": "B2u (∥ b)", "relative_intensity": 10, "raman_active": false, "kinetic_energy": "F 77%, Bi 22%", "motion": "stretches Bi–F"}, {"frequency_cm-1": -51, "symmetry": "B3g", "relative_intensity": null, "raman_active": true, "kinetic_energy": "Bi 65%, F 34%", "motion": "stretches Bi–F"}, {"frequency_cm-1": -28, "symmetry": "B1g", "relative_intensity": null, "raman_active": true, "kinetic_energy": "F 69%, Bi 31%"}, {"frequency_cm-1": 27, "symmetry": "Ag", "relative_intensity": null, "raman_active": true, "kinetic_energy": "Bi 88%"}, {"frequency_cm-1": 27, "symmetry": "B2g", "relative_intensity": null, "raman_active": true, "kinetic_energy": "Bi 89%"}, {"frequency_cm-1": 41, "symmetry": "B3u (∥ a)", "relative_intensity": 2, "raman_active": false, "kinetic_energy": "F 85%"}, {"frequency_cm-1": 45, "symmetry": "B2u (∥ b)", "relative_intensity": 0, "raman_active": false, "kinetic_energy": "Bi 62%, F 37%"}, {"frequency_cm-1": 49, "symmetry": "B1u (∥ c)", "relative_intensity": 3, "raman_active": false, "kinetic_energy": "Bi 91%"}, {"frequency_cm-1": 51, "symmetry": "Au", "relative_intensity": null, "raman_active": false, "kinetic_energy": "Bi 89%"}, {"frequency_cm-1": 52, "symmetry": "B1g", "relative_intensity": null, "raman_active": true, "kinetic_energy": "Bi 79%, F 18%"}, {"frequency_cm-1": 53, "symmetry": "B2g", "relative_intensity": null, "raman_active": true, "kinetic_energy": "Bi 91%"}, {"frequency_cm-1": 59, "symmetry": "B3g", "relative_intensity": null, "raman_active": true, "kinetic_energy": "Bi 85%"}, {"frequency_cm-1": 69, "symmetry": "B3u (∥ a)", "relative_intensity": 0, "raman_active": false, "kinetic_energy": "Bi 78%, F 21%"}, {"frequency_cm-1": 71, "symmetry": "B2u (∥ b)", "relative_intensity": 9, "raman_active": false, "kinetic_energy": "F 63%, Bi 35%"}, {"frequency_cm-1": 73, "symmetry": "Ag", "relative_intensity": null, "raman_active": true, "kinetic_energy": "F 89%"}, {"frequency_cm-1": 78, "symmetry": "B1g", "relative_intensity": null, "raman_active": true, "kinetic_energy": "Bi 59%, F 38%"}, {"frequency_cm-1": 80, "symmetry": "B1u (∥ c)", "relative_intensity": 4, "raman_active": false, "kinetic_energy": "Bi 97%"}, {"frequency_cm-1": 83, "symmetry": "Ag", "relative_intensity": null, "raman_active": true, "kinetic_energy": "Bi 96%"}, {"frequency_cm-1": 84, "symmetry": "Au", "relative_intensity": null, "raman_active": false, "kinetic_energy": "Bi 95%"}, {"frequency_cm-1": 85, "symmetry": "B3g", "relative_intensity": null, "raman_active": true, "kinetic_energy": "Bi 98%"}, {"frequency_cm-1": 88, "symmetry": "Ag", "relative_intensity": null, "raman_active": true, "kinetic_energy": "Bi 89%"}, {"frequency_cm-1": 89, "symmetry": "B1g", "relative_intensity": null, "raman_active": true, "kinetic_energy": "F 59%, Bi 40%"}, {"frequency_cm-1": 89, "symmetry": "B2g", "relative_intensity": null, "raman_active": true, "kinetic_energy": "Bi 95%"}, {"frequency_cm-1": 94, "symmetry": "B3u (∥ a)", "relative_intensity": 9, "raman_active": false, "kinetic_energy": "Bi 92%"}, {"frequency_cm-1": 96, "symmetry": "B1u (∥ c)", "relative_intensity": 0, "raman_active": false, "kinetic_energy": "Bi 94%"}, {"frequency_cm-1": 99, "symmetry": "B3u (∥ a)", "relative_intensity": 0, "raman_active": false, "kinetic_energy": "Bi 87%"}, {"frequency_cm-1": 101, "symmetry": "B2g", "relative_intensity": null, "raman_active": true, "kinetic_energy": "Bi 82%, F 18%"}, {"frequency_cm-1": 109, "symmetry": "Au", "relative_intensity": null, "raman_active": false, "kinetic_energy": "Bi 52%, F 47%"}, {"frequency_cm-1": 116, "symmetry": "Ag", "relative_intensity": null, "raman_active": true, "kinetic_energy": "Bi 61%, F 36%"}, {"frequency_cm-1": 120, "symmetry": "B3g", "relative_intensity": null, "raman_active": true, "kinetic_energy": "F 52%, Bi 47%"}, {"frequency_cm-1": 130, "symmetry": "Ag", "relative_intensity": null, "raman_active": true, "kinetic_energy": "F 73%, Bi 24%"}, {"frequency_cm-1": 133, "symmetry": "B2g", "relative_intensity": null, "raman_active": true, "kinetic_energy": "F 65%, Bi 35%"}, {"frequency_cm-1": 133, "symmetry": "B1g", "relative_intensity": null, "raman_active": true, "kinetic_energy": "Bi 84%, F 16%"}, {"frequency_cm-1": 134, "symmetry": "B1u (∥ c)", "relative_intensity": 49, "raman_active": false, "kinetic_energy": "F 67%, Bi 32%"}, {"frequency_cm-1": 136, "symmetry": "B2u (∥ b)", "relative_intensity": 56, "raman_active": false, "kinetic_energy": "Bi 57%, F 40%"}, {"frequency_cm-1": 140, "symmetry": "B3u (∥ a)", "relative_intensity": 0, "raman_active": false, "kinetic_energy": "F 80%, Bi 16%"}, {"frequency_cm-1": 145, "symmetry": "Au", "relative_intensity": null, "raman_active": false, "kinetic_energy": "F 70%, Bi 30%"}, {"frequency_cm-1": 146, "symmetry": "B1u (∥ c)", "relative_intensity": 49, "raman_active": false, "kinetic_energy": "F 87%", "motion": "stretches Bi–F"}, {"frequency_cm-1": 149, "symmetry": "Ag", "relative_intensity": null, "raman_active": true, "kinetic_energy": "Bi 81%, F 17%"}, {"frequency_cm-1": 150, "symmetry": "B3g", "relative_intensity": null, "raman_active": true, "kinetic_energy": "F 76%, Bi 22%", "motion": "stretches Bi–F"}, {"frequency_cm-1": 153, "symmetry": "B2u (∥ b)", "relative_intensity": 7, "raman_active": false, "kinetic_energy": "F 69%, Bi 31%", "motion": "stretches Bi–F"}, {"frequency_cm-1": 153, "symmetry": "B1u (∥ c)", "relative_intensity": 0, "raman_active": false, "kinetic_energy": "F 59%, Bi 39%"}, {"frequency_cm-1": 154, "symmetry": "B3u (∥ a)", "relative_intensity": 38, "raman_active": false, "kinetic_energy": "Bi 51%, F 45%", "motion": "stretches Bi–F"}, {"frequency_cm-1": 155, "symmetry": "Au", "relative_intensity": null, "raman_active": false, "kinetic_energy": "Bi 57%, F 42%"}, {"frequency_cm-1": 155, "symmetry": "B2g", "relative_intensity": null, "raman_active": true, "kinetic_energy": "F 69%, Bi 24%", "motion": "stretches Bi–F"}, {"frequency_cm-1": 156, "symmetry": "B3g", "relative_intensity": null, "raman_active": true, "kinetic_energy": "Bi 69%, F 30%"}, {"frequency_cm-1": 164, "symmetry": "B1g", "relative_intensity": null, "raman_active": true, "kinetic_energy": "Bi 54%, F 45%"}, {"frequency_cm-1": 164, "symmetry": "B3u (∥ a)", "relative_intensity": 100, "raman_active": false, "kinetic_energy": "F 66%, Bi 23%", "motion": "stretches Bi–F"}, {"frequency_cm-1": 166, "symmetry": "Ag", "relative_intensity": null, "raman_active": true, "kinetic_energy": "F 71%, Bi 16%", "motion": "stretches Bi–F"}, {"frequency_cm-1": 166, "symmetry": "Au", "relative_intensity": null, "raman_active": false, "kinetic_energy": "F 97%"}, {"frequency_cm-1": 171, "symmetry": "B2u (∥ b)", "relative_intensity": 11, "raman_active": false, "kinetic_energy": "Bi 70%, F 29%"}, {"frequency_cm-1": 172, "symmetry": "B2g", "relative_intensity": null, "raman_active": true, "kinetic_energy": "Bi 64%, F 36%"}, {"frequency_cm-1": 178, "symmetry": "B1u (∥ c)", "relative_intensity": 15, "raman_active": false, "kinetic_energy": "F 63%, Bi 33%"}, {"frequency_cm-1": 188, "symmetry": "B2g", "relative_intensity": null, "raman_active": true, "kinetic_energy": "F 90%"}, {"frequency_cm-1": 193, "symmetry": "B3g", "relative_intensity": null, "raman_active": true, "kinetic_energy": "F 92%"}, {"frequency_cm-1": 196, "symmetry": "Ag", "relative_intensity": null, "raman_active": true, "kinetic_energy": "F 81%, Bi 17%"}, {"frequency_cm-1": 197, "symmetry": "B3u (∥ a)", "relative_intensity": 8, "raman_active": false, "kinetic_energy": "F 66%, Bi 32%"}, {"frequency_cm-1": 198, "symmetry": "B1u (∥ c)", "relative_intensity": 20, "raman_active": false, "kinetic_energy": "F 84%", "motion": "stretches Bi–F"}, {"frequency_cm-1": 200, "symmetry": "B2u (∥ b)", "relative_intensity": 10, "raman_active": false, "kinetic_energy": "F 72%, Bi 16%", "motion": "stretches Bi–F"}, {"frequency_cm-1": 201, "symmetry": "Au", "relative_intensity": null, "raman_active": false, "kinetic_energy": "F 91%"}, {"frequency_cm-1": 210, "symmetry": "B1g", "relative_intensity": null, "raman_active": true, "kinetic_energy": "F 73%, O 15%", "motion": "stretches Bi–F"}, {"frequency_cm-1": 210, "symmetry": "B3g", "relative_intensity": null, "raman_active": true, "kinetic_energy": "F 92%", "motion": "stretches Bi–F"}, {"frequency_cm-1": 214, "symmetry": "B2g", "relative_intensity": null, "raman_active": true, "kinetic_energy": "F 97%", "motion": "stretches Bi–F"}, {"frequency_cm-1": 218, "symmetry": "B1g", "relative_intensity": null, "raman_active": true, "kinetic_energy": "F 77%, Bi 17%", "motion": "stretches Bi–F"}, {"frequency_cm-1": 222, "symmetry": "B3u (∥ a)", "relative_intensity": 0, "raman_active": false, "kinetic_energy": "F 93%", "motion": "stretches Bi–F"}, {"frequency_cm-1": 225, "symmetry": "Au", "relative_intensity": null, "raman_active": false, "kinetic_energy": "F 90%", "motion": "stretches Bi–F"}, {"frequency_cm-1": 226, "symmetry": "B1u (∥ c)", "relative_intensity": 0, "raman_active": false, "kinetic_energy": "F 98%", "motion": "stretches Bi–F"}, {"frequency_cm-1": 229, "symmetry": "B2g", "relative_intensity": null, "raman_active": true, "kinetic_energy": "F 91%", "motion": "stretches Bi–F"}, {"frequency_cm-1": 230, "symmetry": "B2u (∥ b)", "relative_intensity": 10, "raman_active": false, "kinetic_energy": "F 85%", "motion": "stretches Bi–F"}, {"frequency_cm-1": 232, "symmetry": "B3g", "relative_intensity": null, "raman_active": true, "kinetic_energy": "F 94%", "motion": "stretches Bi–F"}, {"frequency_cm-1": 235, "symmetry": "B2g", "relative_intensity": null, "raman_active": true, "kinetic_energy": "F 96%", "motion": "stretches Bi–F"}, {"frequency_cm-1": 242, "symmetry": "B1g", "relative_intensity": null, "raman_active": true, "kinetic_energy": "F 81%, O 15%", "motion": "stretches Bi–F"}, {"frequency_cm-1": 243, "symmetry": "Ag", "relative_intensity": null, "raman_active": true, "kinetic_energy": "F 76%, O 23%", "motion": "stretches Bi–F"}, {"frequency_cm-1": 245, "symmetry": "B1u (∥ c)", "relative_intensity": 3, "raman_active": false, "kinetic_energy": "F 95%", "motion": "stretches Bi–F"}, {"frequency_cm-1": 249, "symmetry": "Ag", "relative_intensity": null, "raman_active": true, "kinetic_energy": "F 97%", "motion": "stretches Bi–F"}, {"frequency_cm-1": 249, "symmetry": "B3g", "relative_intensity": null, "raman_active": true, "kinetic_energy": "F 70%, O 28%", "motion": "stretches Bi–F"}, {"frequency_cm-1": 251, "symmetry": "B3u (∥ a)", "relative_intensity": 8, "raman_active": false, "kinetic_energy": "F 76%, O 22%", "motion": "stretches Bi–F"}, {"frequency_cm-1": 253, "symmetry": "Au", "relative_intensity": null, "raman_active": false, "kinetic_energy": "F 91%", "motion": "stretches Bi–F"}, {"frequency_cm-1": 257, "symmetry": "B2u (∥ b)", "relative_intensity": 5, "raman_active": false, "kinetic_energy": "F 76%, O 22%", "motion": "stretches Bi–F"}, {"frequency_cm-1": 263, "symmetry": "B1u (∥ c)", "relative_intensity": 0, "raman_active": false, "kinetic_energy": "F 97%", "motion": "stretches Bi–F"}, {"frequency_cm-1": 278, "symmetry": "B2g", "relative_intensity": null, "raman_active": true, "kinetic_energy": "F 92%", "motion": "stretches Bi–F"}, {"frequency_cm-1": 279, "symmetry": "B1g", "relative_intensity": null, "raman_active": true, "kinetic_energy": "F 74%, O 25%", "motion": "stretches Bi–F"}, {"frequency_cm-1": 281, "symmetry": "Ag", "relative_intensity": null, "raman_active": true, "kinetic_energy": "F 61%, O 34%", "motion": "stretches Bi–F"}, {"frequency_cm-1": 283, "symmetry": "B3u (∥ a)", "relative_intensity": 20, "raman_active": false, "kinetic_energy": "F 66%, O 29%", "motion": "stretches Bi–F"}, {"frequency_cm-1": 285, "symmetry": "B2u (∥ b)", "relative_intensity": 27, "raman_active": false, "kinetic_energy": "F 54%, O 38%", "motion": "stretches Bi–F"}, {"frequency_cm-1": 298, "symmetry": "B1g", "relative_intensity": null, "raman_active": true, "kinetic_energy": "F 91%", "motion": "stretches Bi–F"}, {"frequency_cm-1": 298, "symmetry": "Ag", "relative_intensity": null, "raman_active": true, "kinetic_energy": "F 91%", "motion": "stretches Bi–F"}, {"frequency_cm-1": 298, "symmetry": "Au", "relative_intensity": null, "raman_active": false, "kinetic_energy": "F 63%, O 36%", "motion": "stretches Bi–F"}, {"frequency_cm-1": 306, "symmetry": "B3g", "relative_intensity": null, "raman_active": true, "kinetic_energy": "F 74%, O 25%", "motion": "stretches Bi–F"}, {"frequency_cm-1": 315, "symmetry": "B3u (∥ a)", "relative_intensity": 6, "raman_active": false, "kinetic_energy": "F 66%, O 33%", "motion": "stretches Bi–F"}, {"frequency_cm-1": 317, "symmetry": "Ag", "relative_intensity": null, "raman_active": true, "kinetic_energy": "F 66%, O 32%", "motion": "stretches Bi–F"}, {"frequency_cm-1": 325, "symmetry": "B2u (∥ b)", "relative_intensity": 0, "raman_active": false, "kinetic_energy": "O 53%, F 46%", "motion": "stretches Bi–O and Bi–F"}, {"frequency_cm-1": 327, "symmetry": "B1g", "relative_intensity": null, "raman_active": true, "kinetic_energy": "O 54%, F 45%", "motion": "stretches Bi–O and Bi–F"}, {"frequency_cm-1": 331, "symmetry": "B1u (∥ c)", "relative_intensity": 8, "raman_active": false, "kinetic_energy": "F 87%", "motion": "stretches Bi–F"}, {"frequency_cm-1": 336, "symmetry": "B2g", "relative_intensity": null, "raman_active": true, "kinetic_energy": "F 88%", "motion": "stretches Bi–F"}, {"frequency_cm-1": 361, "symmetry": "Au", "relative_intensity": null, "raman_active": false, "kinetic_energy": "O 73%, F 27%", "motion": "stretches Bi–O"}, {"frequency_cm-1": 373, "symmetry": "B3u (∥ a)", "relative_intensity": 15, "raman_active": false, "kinetic_energy": "O 74%, F 23%", "motion": "stretches Bi–O"}, {"frequency_cm-1": 374, "symmetry": "B3g", "relative_intensity": null, "raman_active": true, "kinetic_energy": "O 70%, F 30%", "motion": "stretches Bi–O"}, {"frequency_cm-1": 380, "symmetry": "Ag", "relative_intensity": null, "raman_active": true, "kinetic_energy": "O 87%", "motion": "stretches Bi–O"}, {"frequency_cm-1": 393, "symmetry": "B3u (∥ a)", "relative_intensity": 1, "raman_active": false, "kinetic_energy": "F 76%, O 17%", "motion": "stretches Bi–F"}, {"frequency_cm-1": 398, "symmetry": "B2u (∥ b)", "relative_intensity": 0, "raman_active": false, "kinetic_energy": "O 88%", "motion": "stretches Bi–O"}, {"frequency_cm-1": 398, "symmetry": "B1g", "relative_intensity": null, "raman_active": true, "kinetic_energy": "O 90%", "motion": "stretches Bi–O"}, {"frequency_cm-1": 405, "symmetry": "Au", "relative_intensity": null, "raman_active": false, "kinetic_energy": "O 80%, F 19%", "motion": "stretches Bi–O"}, {"frequency_cm-1": 406, "symmetry": "B3g", "relative_intensity": null, "raman_active": true, "kinetic_energy": "O 76%, F 23%", "motion": "stretches Bi–O"}, {"frequency_cm-1": 413, "symmetry": "B1u (∥ c)", "relative_intensity": 1, "raman_active": false, "kinetic_energy": "O 93%", "motion": "stretches Bi–O"}, {"frequency_cm-1": 421, "symmetry": "B2g", "relative_intensity": null, "raman_active": true, "kinetic_energy": "O 88%", "motion": "stretches Bi–O"}, {"frequency_cm-1": 468, "symmetry": "B2u (∥ b)", "relative_intensity": 18, "raman_active": false, "kinetic_energy": "O 69%, F 28%", "motion": "stretches Bi–O"}, {"frequency_cm-1": 493, "symmetry": "B1u (∥ c)", "relative_intensity": 12, "raman_active": false, "kinetic_energy": "O 84%", "motion": "stretches Bi–O"}, {"frequency_cm-1": 494, "symmetry": "B2g", "relative_intensity": null, "raman_active": true, "kinetic_energy": "O 84%", "motion": "stretches Bi–O"}, {"frequency_cm-1": 506, "symmetry": "Au", "relative_intensity": null, "raman_active": false, "kinetic_energy": "O 81%, F 17%", "motion": "stretches Bi–O"}, {"frequency_cm-1": 507, "symmetry": "B3g", "relative_intensity": null, "raman_active": true, "kinetic_energy": "O 81%, F 18%", "motion": "stretches Bi–O"}, {"frequency_cm-1": 510, "symmetry": "B1g", "relative_intensity": null, "raman_active": true, "kinetic_energy": "O 85%", "motion": "stretches Bi–O"}, {"frequency_cm-1": 519, "symmetry": "B3u (∥ a)", "relative_intensity": 0, "raman_active": false, "kinetic_energy": "O 91%", "motion": "stretches Bi–O"}, {"frequency_cm-1": 519, "symmetry": "Ag", "relative_intensity": null, "raman_active": true, "kinetic_energy": "O 92%", "motion": "stretches Bi–O"}, {"frequency_cm-1": 522, "symmetry": "B1u (∥ c)", "relative_intensity": 5, "raman_active": false, "kinetic_energy": "O 86%", "motion": "stretches Bi–O"}, {"frequency_cm-1": 522, "symmetry": "B2g", "relative_intensity": null, "raman_active": true, "kinetic_energy": "O 86%", "motion": "stretches Bi–O"}]}}, "ground_state": {"method": "r²SCAN", "program": "dft", "energy_above_hull_meV_per_atom": 16, "magnetic_order": "none"}, "notes_on_the_results": {"notes": ["No line or strength counts as a value, since the structure is unstable.", "The Born charges, as means over directions and each element's atoms, are 4.41 for Bi, −2.46 for O and −1.66 for F. A line's dipole needn't follow from the mean Born charges, since their principal values run from −3.02 to −2.01 for O and from −2.73 to −0.63 for F.", "An imaginary frequency means that in r²SCAN the crystal would distort along that vibration. Moving the atoms along the vibration at 58i cm⁻¹ would lower the space group to P2_12_12_1.", "The remaining notes are on the crystal's structure and ground state.", "Learned potentials relaxed some other structures of this formula and put them higher, and DFT didn't calculate them, so one may still be lower.", "The ground state's band edges weren't searched for again with spin–orbit coupling, so its gap with that may be too wide.", "Without spin–orbit coupling, a wide gap in r²SCAN of an oxide of Bi is typically within about 10% of the measured edge of absorption."]}, "run_times": {"this_property": ["r²SCAN DFPT Γ-point phonons, permittivity and Born charges with their ground state (40 atoms, 18 k-points, further k-points of its own for the field's response): 6.5 min on 16 vCPUs (Intel Xeon)."]}}